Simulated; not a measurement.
{"formula": "CaIrBi2", "space_group": "P4/nmm", "property": "orbital make-up of the electronic states", "method": {"name": "r²SCAN+rVV10, with Löwdin's projections of the states", "program": "our DFT code", "known_error": "In our tests on 61 crystals, our DFT code and VASP agreed within 0.05 eV on a centre and 1 point on a share nine times in ten, but another choice of orbitals often changes a share by 10 to 60% of itself, and typically moves a centre by 0.1 eV, or by 0.3 for an early metal's d and 0.7 for a metal's p."}, "notes": ["Our DFT code projects the states on free atoms' orbitals, made orthogonal by Löwdin's method, and our own script averages over energy, so counts and shares are approximate.", "A shell's centre is the mean energy of the middle 80% of its filled states, over all its element's atoms, and its marks are the means around their 10% and 90% points. Its count includes its share of the bonds, so a formally empty shell has one too.", "Energies are from the Fermi level, and states are counted down to −12 eV, or −17 for Bi 6s and Bi 6p. A shell may have gaps between its marks, so its centre is a mean and needn't be a level. Weight in a distant band can pull a mark far out, and the centre too.", "Densities of states are of both spins, and are converged to about 5%, except beside narrow peaks and in dips. Those at the Fermi level are averaged over about 0.1 eV, so beside a steep edge they take in its tail.", "The rest of the states lies in shells that aren't named, such as most elements' outer s, or in no orbital, as between the atoms. Most metals' empty p shells aren't projected on, so their neighbours' counts and shares take in part of that weight.", "The empty d shell of Ca is projected on for the shares, and not for the counts.", "The d shell of Ca is wide enough to take in part of the neighbours' states, so its weight at the Fermi level can be too high.", "These states are calculated without spin–orbit coupling, which would split Bi 6p and Ir 5d."], "structure": {"origin_choice": 2, "cell": {"a": 4.496, "c": 9.801}, "sites": [["Ca", "2c", 0.25, 0.25, 0.2359], ["Ir", "2a", 0.75, 0.25, 0], ["Bi", "2b", 0.75, 0.25, 0.5], ["Bi", "2c", 0.25, 0.25, 0.8373]], "relaxed_in": "r²SCAN+rVV10", "starting_structure": "a calculated one from the Alexandria database"}, "values": {"filled_shells": {"Ir 5d": {"electrons_per_atom": 8.2, "centre_eV": -2.83, "lower_mark_eV": -4.7, "upper_mark_eV": -1.4}, "Bi 6s": {"electrons_per_atom": 1.8, "centre_eV": -11.29, "lower_mark_eV": -12.6, "upper_mark_eV": -5.9}, "Bi 6p": {"electrons_per_atom": 3.6, "centre_eV": -3.2, "lower_mark_eV": -6.0, "upper_mark_eV": -0.8}}, "states_at_the_fermi_level_per_eV_per_atom": 0.46, "mean_states_per_eV_per_atom_in_ranges_from_the_fermi_level": {"−1.5 to 0 eV": 0.45, "−0.3 to 0 eV": 0.42, "0 to 0.3 eV": 0.55, "0 to 1.5 eV": 0.55}, "shares_at_the_fermi_level_percent": {"Bi 6p": 42, "Ir 5d": 33, "Ca 3d": 15, "Bi 6s": 3, "the rest": 7}, "states_at_the_fermi_level_per_eV_per_atom_of_its_element": {"Ca 3d": 0.27, "Ir 5d": 0.6, "Bi 6s": 0.026, "Bi 6p": 0.39}}, "ground_state": {"method": "r²SCAN+rVV10", "program": "our DFT code", "energy_above_hull_meV_per_atom": 92, "magnetic_order": "none"}, "notes_on_the_results": {"notes": ["Within 1.5 eV of the Fermi level the density of states, per eV and atom and averaged over about 0.1 eV, is highest (0.91) at the lower end of that range. Within 1.5 eV of the Fermi level it is lowest (0.29) at −0.45 eV."]}, "run_times": {"this_property": ["Our DFT code, r²SCAN+rVV10 single point with density of states, 2 runs (8 atoms, 256 k-points, 1,575-point k-mesh for the density of states): 23 to 25 s each on 16 vCPUs (Intel Xeon).", "Of these, the runs added for the analysis of the shells (methods run: r²SCAN+rVV10) used 6.1 vCPU-minutes.", "Of these, the runs added for the analysis of the Fermi level (methods run: r²SCAN+rVV10) used 6.7 vCPU-minutes.", "A calculation may also rest on runs that weren't added for it."]}}